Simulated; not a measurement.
{"material": "amorphous Lu₀.₉Si₀.₁O₁.₅₅ on Ge", "family": "amorphous insulators on silicon, germanium and other cubic channels", "design": {"channel": "Ge", "host": "Lu", "guest": "Si", "share": 0.1, "nitrogen": 0}, "what": "one periodic stack of amorphous Lu₀.₉Si₀.₁O₁.₅₅ and Ge(001), with two interfaces", "formula": "Lu44Ge88O92Si5", "method": "A stack is periodic, with two abrupt interfaces on Ge(001), and has no native oxide, interlayer, hydrogen or fixed charge. The insulator has just enough extra anions to take the electrons of the faces' cut bonds. The insulator was melted and quenched between the faces by the learned potential PET-MAD, with every mass set to 25 u, under restraints that keep the channel whole, its back bonds free of anions, the anions apart and the film unpolarised. Then r²SCAN relaxed it for up to about eight steps at one k-point, with the channel's inner planes held, and lined up the two sides by the potentials at their atoms. The insulator's edges are medians over 6 cells of the glass alone, which PET-MAD quenched and r²SCAN relaxed. They are from PBE0 with 1/ε∞ of exact exchange, in one snapshot of PET-MAD's zero-point and 300 K vibrations. The channel's edges are HSE06's at r²SCAN's lattice, with the valence edge raised as spin–orbit coupling raises r²SCAN's. The code is our DFT code, but for the channel's lattice and spin–orbit shift and the glass's ε∞, which are VASP's.", "check_against_measurements": {"summary": "This method failed its check, against internal photoemission from one group on 12 channels and photoemission from seven groups on silicon. Between channels, a change in the insulator's conduction edge over the channel's valence edge was 0.68 eV off (root mean square), where 0.5 was allowed and predicting no change gives 0.70. A change of insulator was 0.69 eV off for electrons, against 0.64, and 0.87 for holes, against 0.92. Without silica, both were about twice as far off as predicting no change. Against internal photoemission, the conduction edges of insulators other than silica lay 0.5 eV too low on silicon, on average, and 0.5 eV too high on germanium. Barriers for holes were 0.7 eV too high on average, and Al₂O₃'s and HfO₂'s on silicon 0.9 to 2.3 eV too high. Nine of the alloy channels weren't compared, SiGe among them. The channel's gap, which the barrier for electrons subtracts, is unchecked, as are the density, the permittivity and the bonds.", "properties": {}}, "caveats": ["The potential feels no long-range field, and it sets where the ions near the interface end up, and so the interface's dipole. Melting eight pairs again in r²SCAN moved their mean barriers by up to 0.7 eV, and the standard errors leave that out.", "A stack has a gap if r²SCAN gives it over 0.3 eV at its one k-point. The others are averaged in, and the mean is unsound if they are the majority.", "By our own rule, a cell is partly crystallised if its cations' strongest Bragg peak is over half a perfect crystal's. Glassy ones have 0.15 to 0.4 of it, and some lie between.", "The hybrid's gaps of these glasses can miss those of real films by about 2 eV either way. Silica's is 9.9 eV against a measured 8.9 (Afanas'ev and Stesmans, 2000)."], "this_stack": {"electron_barrier_ev": 3.592, "hole_barrier_ev": 1.67, "r2scan_gap_at_one_k_point_ev": 0.307}, "mean_of_all_stacks": {"electron_barrier_ev": 2.788, "hole_barrier_ev": 2.473, "percent_with_a_gap": 80.0}, "partly_crystallised": false, "strongest_bragg_peak_of_the_cations": 0.38, "mean_atom_of_the_channel_faces": {"bonds_to_insulator_anions": 1.812, "bonds_to_insulator_cations": 0.0, "bonds_along_the_face": 0.125, "share_with_under_four_bonds": 0.062}, "largest_force_left_ev_angstrom": 0.101, "quench_ps": 13.8, "structure_from_learned_potential": {"lattice_angstrom": [[11.361, 0.0, 0.0], [0.0, 11.361, 0.0], [0.0, 0.0, 31.145]], "sites_fractional": [["Ge", 0.977, 0.9795, 0.4592], ["Ge", 0.275, 0.2749, 0.4563], ["Ge", 0.0519, 0.5519, 0.4632], ["Ge", 0.2129, 0.7218, 0.461], ["Ge", 0.5487, 0.0306, 0.4599], ["Ge", 0.7425, 0.2473, 0.4466], ["Ge", 0.4768, 0.4814, 0.4502], ["Ge", 0.7769, 0.7443, 0.4559], ["Ge", 0.1252, 0.3861, 0.4146], ["Ge", 0.3847, 0.1233, 0.4149], ["Ge", 0.1253, 0.8745, 0.4138], ["Ge", 0.3598, 0.6273, 0.4115], ["Ge", 0.616, 0.3728, 0.405], ["Ge", 0.8766, 0.1185, 0.4089], ["Ge", 0.6332, 0.8706, 0.4139], ["Ge", 0.8898, 0.6112, 0.4108], ["Ge", 0.0032, 0.2517, 0.3675], ["Ge", 0.2527, 0.9999, 0.3686], ["Ge", 0.001, 0.7516, 0.3656], ["Ge", 0.2469, 0.4998, 0.3643], ["Ge", 0.4952, 0.2443, 0.3633], ["Ge", 0.7495, 0.9957, 0.3645], ["Ge", 0.4981, 0.7503, 0.3682], ["Ge", 0.751, 0.4991, 0.3652], ["Ge", 0.125, 0.125, 0.3192], ["Ge", 0.375, 0.375, 0.3192], ["Ge", 0.125, 0.625, 0.3192], ["Ge", 0.375, 0.875, 0.3192], ["Ge", 0.625, 0.125, 0.3192], ["Ge", 0.875, 0.375, 0.3192], ["Ge", 0.625, 0.625, 0.3192], ["Ge", 0.875, 0.875, 0.3192], ["Ge", 0.0, 0.0, 0.2736], ["Ge", 0.25, 0.25, 0.2736], ["Ge", 0.0, 0.5, 0.2736], ["Ge", 0.25, 0.75, 0.2736], ["Ge", 0.5, 0.0, 0.2736], ["Ge", 0.75, 0.25, 0.2736], ["Ge", 0.5, 0.5, 0.2736], ["Ge", 0.75, 0.75, 0.2736], ["Ge", 0.125, 0.375, 0.228], ["Ge", 0.375, 0.125, 0.228], ["Ge", 0.125, 0.875, 0.228], ["Ge", 0.375, 0.625, 0.228], ["Ge", 0.625, 0.375, 0.228], ["Ge", 0.875, 0.125, 0.228], ["Ge", 0.625, 0.875, 0.228], ["Ge", 0.875, 0.625, 0.228], ["Ge", 0.0, 0.25, 0.1824], ["Ge", 0.25, 0.0, 0.1824], ["Ge", 0.0, 0.75, 0.1824], ["Ge", 0.25, 0.5, 0.1824], ["Ge", 0.5, 0.25, 0.1824], ["Ge", 0.75, 0.0, 0.1824], ["Ge", 0.5, 0.75, 0.1824], ["Ge", 0.75, 0.5, 0.1824], ["Ge", 0.125, 0.125, 0.1368], ["Ge", 0.375, 0.375, 0.1368], ["Ge", 0.125, 0.625, 0.1368], ["Ge", 0.375, 0.875, 0.1368], ["Ge", 0.625, 0.125, 0.1368], ["Ge", 0.875, 0.375, 0.1368], ["Ge", 0.625, 0.625, 0.1368], ["Ge", 0.875, 0.875, 0.1368], ["Ge", 0.993, 0.0029, 0.0926], ["Ge", 0.2489, 0.2535, 0.0894], ["Ge", 0.999, 0.4993, 0.0901], ["Ge", 0.2451, 0.7521, 0.0913], ["Ge", 0.5005, 0.0006, 0.0922], ["Ge", 0.7496, 0.2559, 0.0893], ["Ge", 0.4966, 0.5024, 0.0903], ["Ge", 0.7516, 0.751, 0.0895], ["Ge", 0.1241, 0.38, 0.0422], ["Ge", 0.3732, 0.1192, 0.0469], ["Ge", 0.11, 0.8733, 0.0486], ["Ge", 0.3662, 0.6254, 0.0456], ["Ge", 0.6251, 0.3872, 0.0436], ["Ge", 0.8771, 0.1266, 0.045], ["Ge", 0.6255, 0.8809, 0.0458], ["Ge", 0.8749, 0.6237, 0.0439], ["Ge", 0.0316, 0.2189, 0.0004], ["Ge", 0.2292, 0.0016, 0.0052], ["Ge", 0.0128, 0.7356, 0.9981], ["Ge", 0.2293, 0.5243, 0.9951], ["Ge", 0.5121, 0.2374, 0.0049], ["Ge", 0.7337, 0.0222, 0.9992], ["Ge", 0.4911, 0.7575, 0.0047], ["Ge", 0.7556, 0.5066, 0.9945], ["O", 0.4975, 0.254, 0.8712], ["Lu", 0.7892, 0.5683, 0.6288], ["O", 0.2427, 0.9546, 0.7297], ["O", 0.405, 0.7687, 0.6224], ["O", 0.3422, 0.5622, 0.6923], ["O", 0.8968, 0.8433, 0.4692], ["Lu", 0.4516, 0.6359, 0.7402], ["Lu", 0.6183, 0.6163, 0.5427], ["O", 0.0041, 0.9655, 0.6784], ["O", 0.4377, 0.8725, 0.8462], ["O", 0.5945, 0.6536, 0.9863], ["O", 0.953, 0.2312, 0.7127], ["O", 0.0053, 0.235, 0.5474], ["O", 0.7455, 0.9586, 0.5463], ["O", 0.0761, 0.4359, 0.8235], ["O", 0.07, 0.9825, 0.894], ["Lu", 0.4017, 0.0867, 0.6136], ["O", 0.974, 0.7836, 0.9456], ["Lu", 0.2724, 0.8928, 0.7961], ["Lu", 0.624, 0.6661, 0.9194], ["O", 0.4738, 0.28, 0.9533], ["Lu", 0.1613, 0.7832, 0.9116], ["Si", 0.1463, 0.2432, 0.5451], ["O", 0.5882, 0.7929, 0.5614], ["Lu", 0.2506, 0.3401, 0.8034], ["O", 0.7047, 0.9104, 0.7804], ["O", 0.4988, 0.5555, 0.8926], ["O", 0.8463, 0.3746, 0.9844], ["O", 0.445, 0.0007, 0.7724], ["O", 0.8108, 0.7008, 0.7534], ["O", 0.132, 0.1937, 0.782], ["O", 0.8954, 0.0285, 0.7516], ["O", 0.7132, 0.9253, 0.6741], ["O", 0.759, 0.2637, 0.9127], ["O", 0.217, 0.768, 0.8474], ["Lu", 0.318, 0.856, 0.675], ["O", 0.9215, 0.6306, 0.681], ["Lu", 0.2659, 0.3471, 0.6809], ["Lu", 0.9835, 0.7997, 0.6417], ["Si", 0.4355, 0.8845, 0.8994], ["O", 0.3552, 0.7722, 0.9137], ["Lu", 0.7882, 0.3392, 0.8485], ["O", 0.1617, 0.7436, 0.6637], ["Lu", 0.0797, 0.0613, 0.7311], ["O", 0.279, 0.5999, 0.5811], ["Lu", 0.1057, 0.5294, 0.5844], ["O", 0.8268, 0.3422, 0.4762], ["O", 0.9299, 0.4126, 0.9015], ["Si", 0.9096, 0.614, 0.7327], ["Lu", 0.1163, 0.6313, 0.817], ["O", 0.4185, 0.0269, 0.9086], ["O", 0.7697, 0.6993, 0.5094], ["O", 0.4841, 0.2331, 0.5846], ["O", 0.9824, 0.2321, 0.9461], ["O", 0.7716, 0.565, 0.9423], ["Lu", 0.8917, 0.6183, 0.8847], ["O", 0.1819, 0.3807, 0.5498], ["O", 0.2521, 0.9516, 0.618], ["Lu", 0.9016, 0.8563, 0.7857], ["Lu", 0.7, 0.5734, 0.7861], ["O", 0.0071, 0.5248, 0.5159], ["Lu", 0.0467, 0.0756, 0.8311], ["O", 0.2571, 0.0469, 0.8411], ["O", 0.2106, 0.1993, 0.5001], ["O", 0.6801, 0.2819, 0.7998], ["Lu", 0.8307, 0.0701, 0.688], ["O", 0.0808, 0.9346, 0.7893], ["O", 0.383, 0.3756, 0.4817], ["Lu", 0.1572, 0.5873, 0.7005], ["Lu", 0.3548, 0.1134, 0.7254], ["O", 0.5682, 0.8498, 0.9129], ["Lu", 0.2457, 0.78, 0.5774], ["Lu", 0.3715, 0.3663, 0.5615], ["Lu", 0.8721, 0.1005, 0.5635], ["O", 0.0392, 0.6525, 0.7518], ["O", 0.8739, 0.4824, 0.7489], ["O", 0.1412, 0.6528, 0.9803], ["Lu", 0.4189, 0.5759, 0.627], ["O", 0.214, 0.1718, 0.5834], ["O", 0.6168, 0.1254, 0.986], ["Lu", 0.6331, 0.8602, 0.8391], ["O", 0.5197, 0.9723, 0.5111], ["Lu", 0.6369, 0.3434, 0.5975], ["Lu", 0.0978, 0.0647, 0.6267], ["Lu", 0.596, 0.8119, 0.6341], ["Lu", 0.9996, 0.3347, 0.7669], ["Lu", 0.4428, 0.1069, 0.8302], ["O", 0.9383, 0.4588, 0.6013], ["O", 0.0585, 0.7237, 0.5803], ["O", 0.441, 0.0146, 0.6766], ["O", 0.9834, 0.0076, 0.5135], ["Lu", 0.5966, 0.1473, 0.9121], ["O", 0.7361, 0.4925, 0.5671], ["O", 0.6486, 0.1446, 0.4751], ["O", 0.7747, 0.5213, 0.844], ["O", 0.7481, 0.3828, 0.653], ["O", 0.4948, 0.7882, 0.7052], ["O", 0.919, 0.1595, 0.6302], ["Lu", 0.2285, 0.088, 0.908], ["O", 0.9594, 0.7278, 0.834], ["O", 0.2306, 0.269, 0.8818], ["Lu", 0.3903, 0.662, 0.8471], ["O", 0.1983, 0.1617, 0.6823], ["O", 0.763, 0.7661, 0.8828], ["Si", 0.6051, 0.9322, 0.5513], ["O", 0.2974, 0.4903, 0.8481], ["O", 0.2578, 0.4586, 0.9456], ["O", 0.5583, 0.571, 0.4827], ["O", 0.5511, 0.9867, 0.5953], ["O", 0.7783, 0.0022, 0.9462], ["O", 0.974, 0.9475, 0.5938], ["O", 0.4059, 0.2423, 0.7822], ["O", 0.3402, 0.4012, 0.625], ["O", 0.5686, 0.4891, 0.7498], ["Lu", 0.9317, 0.3354, 0.654], ["O", 0.6091, 0.6247, 0.6357], ["Si", 0.8728, 0.3229, 0.9365], ["Lu", 0.1232, 0.4267, 0.8902], ["O", 0.307, 0.6886, 0.7791], ["O", 0.8723, 0.9822, 0.8391], ["Lu", 0.8746, 0.39, 0.5391], ["O", 0.6256, 0.0533, 0.8507], ["O", 0.24, 0.9322, 0.9556], ["O", 0.5081, 0.4829, 0.5723], ["O", 0.433, 0.2664, 0.6969], ["O", 0.1558, 0.1318, 0.983], ["O", 0.7631, 0.2502, 0.5642], ["Lu", 0.7586, 0.1024, 0.7938], ["Lu", 0.8863, 0.9128, 0.9018], ["O", 0.1075, 0.4493, 0.658], ["O", 0.6707, 0.1291, 0.7301], ["O", 0.1844, 0.4149, 0.7444], ["Lu", 0.8959, 0.8211, 0.5475], ["O", 0.5614, 0.6875, 0.8092], ["O", 0.9117, 0.2248, 0.819], ["Lu", 0.568, 0.3011, 0.7433], ["Lu", 0.4036, 0.3935, 0.9004], ["Lu", 0.5885, 0.9477, 0.7257], ["O", 0.8222, 0.7461, 0.6061], ["O", 0.0857, 0.61, 0.8907], ["O", 0.2565, 0.7828, 0.5092]]}, "structure_after_r2scan": {"lattice_angstrom": [[11.361, 0.0, 0.0], [0.0, 11.361, 0.0], [0.0, 0.0, 31.145]], "sites_fractional": [["Ge", 0.9783, 0.979, 0.4591], ["Ge", 0.2769, 0.2779, 0.4575], ["Ge", 0.0457, 0.5562, 0.4605], ["Ge", 0.2051, 0.7226, 0.4598], ["Ge", 0.5487, 0.0367, 0.46], ["Ge", 0.7442, 0.2546, 0.4479], ["Ge", 0.4781, 0.4862, 0.4518], ["Ge", 0.7758, 0.7478, 0.4563], ["Ge", 0.1255, 0.3869, 0.4155], ["Ge", 0.3835, 0.1258, 0.4152], ["Ge", 0.1247, 0.8763, 0.4107], ["Ge", 0.3601, 0.6314, 0.411], ["Ge", 0.6155, 0.3774, 0.4043], ["Ge", 0.8776, 0.1218, 0.4089], ["Ge", 0.6324, 0.8742, 0.4147], ["Ge", 0.884, 0.6154, 0.4094], ["Ge", 0.0052, 0.2537, 0.3676], ["Ge", 0.2536, 0.002, 0.3676], ["Ge", 0.9991, 0.7515, 0.3648], ["Ge", 0.248, 0.4997, 0.3648], ["Ge", 0.4957, 0.2452, 0.3636], ["Ge", 0.7506, 0.9968, 0.3653], ["Ge", 0.4996, 0.7518, 0.3682], ["Ge", 0.7512, 0.5005, 0.3645], ["Ge", 0.125, 0.125, 0.3192], ["Ge", 0.375, 0.375, 0.3192], ["Ge", 0.125, 0.625, 0.3192], ["Ge", 0.375, 0.875, 0.3192], ["Ge", 0.625, 0.125, 0.3192], ["Ge", 0.875, 0.375, 0.3192], ["Ge", 0.625, 0.625, 0.3192], ["Ge", 0.875, 0.875, 0.3192], ["Ge", 0.0, 0.0, 0.2736], ["Ge", 0.25, 0.25, 0.2736], ["Ge", 0.0, 0.5, 0.2736], ["Ge", 0.25, 0.75, 0.2736], ["Ge", 0.5, 0.0, 0.2736], ["Ge", 0.75, 0.25, 0.2736], ["Ge", 0.5, 0.5, 0.2736], ["Ge", 0.75, 0.75, 0.2736], ["Ge", 0.125, 0.375, 0.228], ["Ge", 0.375, 0.125, 0.228], ["Ge", 0.125, 0.875, 0.228], ["Ge", 0.375, 0.625, 0.228], ["Ge", 0.625, 0.375, 0.228], ["Ge", 0.875, 0.125, 0.228], ["Ge", 0.625, 0.875, 0.228], ["Ge", 0.875, 0.625, 0.228], ["Ge", 0.0, 0.25, 0.1824], ["Ge", 0.25, 0.0, 0.1824], ["Ge", 0.0, 0.75, 0.1824], ["Ge", 0.25, 0.5, 0.1824], ["Ge", 0.5, 0.25, 0.1824], ["Ge", 0.75, 0.0, 0.1824], ["Ge", 0.5, 0.75, 0.1824], ["Ge", 0.75, 0.5, 0.1824], ["Ge", 0.125, 0.125, 0.1368], ["Ge", 0.375, 0.375, 0.1368], ["Ge", 0.125, 0.625, 0.1368], ["Ge", 0.375, 0.875, 0.1368], ["Ge", 0.625, 0.125, 0.1368], ["Ge", 0.875, 0.375, 0.1368], ["Ge", 0.625, 0.625, 0.1368], ["Ge", 0.875, 0.875, 0.1368], ["Ge", 0.9945, 0.0007, 0.0926], ["Ge", 0.2507, 0.2513, 0.09], ["Ge", 0.0008, 0.4976, 0.0906], ["Ge", 0.2453, 0.7509, 0.092], ["Ge", 0.5017, 0.0, 0.0925], ["Ge", 0.7498, 0.2549, 0.0889], ["Ge", 0.5002, 0.5003, 0.0898], ["Ge", 0.7531, 0.7478, 0.0904], ["Ge", 0.1264, 0.3779, 0.0425], ["Ge", 0.3743, 0.1177, 0.0469], ["Ge", 0.1117, 0.8703, 0.0487], ["Ge", 0.3591, 0.6186, 0.046], ["Ge", 0.6258, 0.3827, 0.0412], ["Ge", 0.8802, 0.1268, 0.0445], ["Ge", 0.6332, 0.8842, 0.0466], ["Ge", 0.8769, 0.6215, 0.0444], ["Ge", 0.0363, 0.2183, 0.0004], ["Ge", 0.2308, 0.999, 0.0063], ["Ge", 0.0158, 0.7309, 0.9989], ["Ge", 0.2285, 0.5178, 0.9934], ["Ge", 0.5109, 0.2317, 0.0034], ["Ge", 0.7388, 0.0219, 0.9986], ["Ge", 0.5095, 0.7369, 0.0138], ["Ge", 0.768, 0.4955, 0.9954], ["O", 0.5463, 0.2637, 0.8692], ["Lu", 0.7925, 0.5724, 0.6269], ["O", 0.245, 0.9492, 0.7296], ["O", 0.4113, 0.7827, 0.6185], ["O", 0.3485, 0.6208, 0.6875], ["O", 0.9002, 0.8429, 0.4643], ["Lu", 0.4605, 0.6456, 0.7408], ["Lu", 0.6186, 0.6208, 0.5453], ["O", 0.0017, 0.9705, 0.6803], ["O", 0.4418, 0.8595, 0.848], ["O", 0.5959, 0.6394, 0.9869], ["O", 0.9443, 0.2335, 0.7164], ["O", 0.0027, 0.236, 0.5401], ["O", 0.7526, 0.967, 0.5413], ["O", 0.0759, 0.4316, 0.8195], ["O", 0.0715, 0.9731, 0.8948], ["Lu", 0.4126, 0.0808, 0.6164], ["O", 0.9751, 0.7776, 0.947], ["Lu", 0.273, 0.8861, 0.7962], ["Lu", 0.6261, 0.6545, 0.9189], ["O", 0.4739, 0.2624, 0.9506], ["Lu", 0.1622, 0.7762, 0.9116], ["Si", 0.1417, 0.2535, 0.5454], ["O", 0.5946, 0.8027, 0.5584], ["Lu", 0.2469, 0.34, 0.7973], ["O", 0.7072, 0.9021, 0.7813], ["O", 0.496, 0.5476, 0.893], ["O", 0.8645, 0.3714, 0.9848], ["O", 0.4459, 0.9936, 0.7744], ["O", 0.8071, 0.6895, 0.757], ["O", 0.1126, 0.1991, 0.7856], ["O", 0.8965, 0.0274, 0.7553], ["O", 0.7191, 0.9339, 0.6747], ["O", 0.7616, 0.2521, 0.92], ["O", 0.2188, 0.7607, 0.8482], ["Lu", 0.3233, 0.8406, 0.6751], ["O", 0.9099, 0.6397, 0.681], ["Lu", 0.2597, 0.3383, 0.6791], ["Lu", 0.982, 0.8041, 0.6436], ["Si", 0.4392, 0.8753, 0.901], ["O", 0.3542, 0.7677, 0.9163], ["Lu", 0.7339, 0.333, 0.8545], ["O", 0.1564, 0.743, 0.6623], ["Lu", 0.0816, 0.0579, 0.734], ["O", 0.2835, 0.6173, 0.5759], ["Lu", 0.1252, 0.5282, 0.5966], ["O", 0.8264, 0.3566, 0.4741], ["O", 0.9312, 0.4052, 0.9002], ["Si", 0.908, 0.6141, 0.7323], ["Lu", 0.1158, 0.628, 0.8169], ["O", 0.424, 0.0203, 0.9083], ["O", 0.7706, 0.7031, 0.5091], ["O", 0.4763, 0.2394, 0.5894], ["O", 0.9935, 0.228, 0.9454], ["O", 0.7739, 0.5556, 0.9436], ["Lu", 0.8912, 0.6049, 0.8845], ["O", 0.1717, 0.3928, 0.5484], ["O", 0.2554, 0.9583, 0.6187], ["Lu", 0.9037, 0.8452, 0.786], ["Lu", 0.7018, 0.5398, 0.784], ["O", 0.9936, 0.5372, 0.5112], ["Lu", 0.04, 0.0665, 0.8333], ["O", 0.2601, 0.0421, 0.8412], ["O", 0.2227, 0.2068, 0.5035], ["O", 0.702, 0.3367, 0.789], ["Lu", 0.8358, 0.0761, 0.6899], ["O", 0.0825, 0.9293, 0.7906], ["O", 0.3841, 0.3804, 0.4809], ["Lu", 0.1713, 0.5934, 0.7057], ["Lu", 0.359, 0.105, 0.7249], ["O", 0.5697, 0.8398, 0.9168], ["Lu", 0.2383, 0.792, 0.5759], ["Lu", 0.3646, 0.3673, 0.5635], ["Lu", 0.877, 0.1047, 0.5644], ["O", 0.0366, 0.6574, 0.7517], ["O", 0.8794, 0.4791, 0.7458], ["O", 0.1429, 0.6479, 0.9807], ["Lu", 0.4195, 0.592, 0.6234], ["O", 0.2013, 0.1893, 0.5866], ["O", 0.6136, 0.1148, 0.9879], ["Lu", 0.6338, 0.8412, 0.8378], ["O", 0.5212, 0.983, 0.5115], ["Lu", 0.6396, 0.3449, 0.5956], ["Lu", 0.1012, 0.0678, 0.6292], ["Lu", 0.606, 0.8195, 0.6328], ["Lu", 0.9559, 0.3204, 0.777], ["Lu", 0.4443, 0.1006, 0.8297], ["O", 0.9472, 0.4602, 0.6017], ["O", 0.0569, 0.7252, 0.5815], ["O", 0.4487, 0.0074, 0.6781], ["O", 0.99, 0.0032, 0.5129], ["Lu", 0.6053, 0.1276, 0.9138], ["O", 0.7395, 0.4943, 0.5655], ["O", 0.6434, 0.1556, 0.4731], ["O", 0.7566, 0.5146, 0.8495], ["O", 0.7474, 0.3898, 0.6514], ["O", 0.5146, 0.7889, 0.7028], ["O", 0.9236, 0.1689, 0.631], ["Lu", 0.2337, 0.08, 0.9079], ["O", 0.9595, 0.7204, 0.8355], ["O", 0.2482, 0.2621, 0.8852], ["Lu", 0.3907, 0.6514, 0.8464], ["O", 0.1952, 0.1584, 0.6859], ["O", 0.7635, 0.7557, 0.8845], ["Si", 0.614, 0.9408, 0.5498], ["O", 0.2975, 0.4782, 0.8469], ["O", 0.2628, 0.4533, 0.9447], ["O", 0.5583, 0.5794, 0.4827], ["O", 0.5676, 0.9964, 0.5949], ["O", 0.7723, 0.9983, 0.9447], ["O", 0.9777, 0.9514, 0.5942], ["O", 0.4103, 0.237, 0.7823], ["O", 0.3074, 0.4295, 0.6233], ["O", 0.5627, 0.4905, 0.7419], ["Lu", 0.9299, 0.3435, 0.6589], ["O", 0.6115, 0.6313, 0.6254], ["Si", 0.881, 0.3159, 0.9361], ["Lu", 0.1276, 0.4175, 0.8877], ["O", 0.3036, 0.6867, 0.7781], ["O", 0.8717, 0.9681, 0.8401], ["Lu", 0.8826, 0.396, 0.5397], ["O", 0.6263, 0.0433, 0.8506], ["O", 0.243, 0.9302, 0.9571], ["O", 0.5052, 0.4795, 0.5706], ["O", 0.4296, 0.2596, 0.6924], ["O", 0.1613, 0.1313, 0.9856], ["O", 0.7638, 0.2518, 0.5608], ["Lu", 0.7575, 0.0897, 0.7965], ["Lu", 0.8852, 0.9008, 0.9023], ["O", 0.1019, 0.4552, 0.6657], ["O", 0.6671, 0.1312, 0.735], ["O", 0.2378, 0.4291, 0.7398], ["Lu", 0.9042, 0.8186, 0.549], ["O", 0.5599, 0.6731, 0.8086], ["O", 0.8814, 0.2143, 0.8282], ["Lu", 0.5623, 0.3024, 0.7401], ["Lu", 0.4095, 0.3802, 0.8979], ["Lu", 0.5947, 0.946, 0.7262], ["O", 0.8199, 0.7544, 0.6058], ["O", 0.0889, 0.5995, 0.8908], ["O", 0.2408, 0.7952, 0.506]]}, "definitions": "The barrier for holes is the channel's valence edge less the insulator's, and that for electrons is the insulator's conduction edge less the channel's. By our own rule, the glass's valence edge passes over one filled level for every 20 anions, which in oxides usually puts it 0.2 to 0.7 eV under the highest, and with nitrogen can put it further. Its conduction edge passes over up to as many empty levels that are spread over fewer than ten atoms.", "run_times": ["r²SCAN and HSE06 on the channel's crystal in our DFT code (8 atoms): 44 s on 16 vCPUs (Intel Xeon).", "melt, quench and vibrations of the glass with PET-MAD, 6 runs (102 atoms): 2,100 to 2,197 s each on 4 vCPUs (AMD EPYC).", "r²SCAN relaxation of the glass in our DFT code, 6 runs (102 atoms): 210 to 1,377 s each on 16 vCPUs (AMD EPYC, Intel Xeon).", "levels of the glass in our DFT code, once with HSE06 and twice with dielectric-dependent PBE0, 6 runs (102 atoms): 785 to 1,165 s each on 16 vCPUs (AMD EPYC, Intel Xeon).", "melt and quench of the insulator on the channel with PET-MAD, 10 runs (229 atoms): 571 to 1,456 s each on 16 vCPUs (AMD EPYC, Intel Xeon).", "r²SCAN relaxation of the stack in our DFT code, 10 runs (229 atoms): 419 to 1,132 s each on 16 vCPUs (Intel Xeon)."]}